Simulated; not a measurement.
{"formula": "LaYIrGa", "space_group": "Amm2", "property": "orbital make-up of the electronic states", "method": {"name": "r²SCAN, with Löwdin's projections of the states", "program": "our DFT code", "known_error": "In our tests on 61 crystals, our DFT code and VASP agreed within 0.05 eV on a centre and 1 point on a share nine times in ten, but another choice of orbitals often changes a share by 10 to 60% of itself, and typically moves a centre by 0.1 eV, or by 0.3 for an early metal's d and 0.7 for a metal's p."}, "notes": ["Our DFT code projects the states on free atoms' orbitals, made orthogonal by Löwdin's method, and our own script averages over energy, so counts and shares are approximate.", "A shell's centre is the mean energy of the middle 80% of its filled states, over all its element's atoms, and its marks are the means around their 10% and 90% points. Its count includes its share of the bonds, so a formally empty shell has one too.", "Energies are from the Fermi level, and states are counted down to −12 eV, or −17 for La 5d, Y 4d, Ga 4s and Ga 4p. A shell may have gaps between its marks, so its centre is a mean and needn't be a level. Weight in a distant band can pull a mark far out, and the centre too.", "Densities of states are of both spins, and are converged to about 5%, except beside narrow peaks and in dips. Those at the Fermi level are averaged over about 0.1 eV, so beside a steep edge they take in its tail.", "The rest of the states lies in shells that aren't named, such as most elements' outer s, or in no orbital, as between the atoms. Most metals' empty p shells aren't projected on, so their neighbours' counts and shares take in part of that weight.", "The d shells of La and Y are wide enough to take in part of the neighbours' states, so their weight in the filled states and at the Fermi level can be too high.", "The f shell of La is empty in the free atom, so its count is mixed in from other states, and its weight in the filled states and at the Fermi level depends much on the projection.", "These states are calculated without spin–orbit coupling, which would split Ir 5d."], "values": {"filled_shells": {"La 5d": {"electrons_per_atom": 2.2, "centre_eV": -2.15, "lower_mark_eV": -5.1, "upper_mark_eV": -0.3}, "La 4f": {"electrons_per_atom": 0.2, "centre_eV": -1.66, "lower_mark_eV": -3.3, "upper_mark_eV": -0.2}, "Y 4d": {"electrons_per_atom": 1.9, "centre_eV": -2.03, "lower_mark_eV": -5.5, "upper_mark_eV": -0.3}, "Ir 5d": {"electrons_per_atom": 8.1, "centre_eV": -2.47, "lower_mark_eV": -3.3, "upper_mark_eV": -1.3}, "Ga 4s": {"electrons_per_atom": 1.2, "centre_eV": -6.6, "lower_mark_eV": -7.4, "upper_mark_eV": -3.1}, "Ga 4p": {"electrons_per_atom": 2.4, "centre_eV": -2.12, "lower_mark_eV": -5.3, "upper_mark_eV": -0.3}}, "states_at_the_fermi_level_per_eV_per_atom": 0.75, "mean_states_per_eV_per_atom_in_ranges_from_the_fermi_level": {"−1.5 to 0 eV": 0.66, "−0.3 to 0 eV": 0.75, "0 to 0.3 eV": 0.72, "0 to 1.5 eV": 0.86}, "shares_at_the_fermi_level_percent": {"La 5d": 29, "Y 4d": 22, "Ga 4p": 20, "Ir 5d": 13, "La 4f": 3, "Ga 4s": 1, "the rest": 12}, "states_at_the_fermi_level_per_eV_per_atom_of_its_element": {"La 5d": 0.88, "La 4f": 0.093, "Y 4d": 0.66, "Ir 5d": 0.38, "Ga 4s": 0.016, "Ga 4p": 0.61}}, "structure": {"cell": {"a": 4.387, "b": 4.295, "c": 10.291}, "sites": [["La", "2a", 0, 0, 0], ["Y", "2b", 0.5, 0, 0.2877], ["Ir", "2a", 0, 0, 0.7269], ["Ga", "2b", 0.5, 0, 0.5905]], "relaxed_in": "r²SCAN", "starting_structure": "a calculated one from the Alexandria database"}, "ground_state": {"method": "r²SCAN", "program": "our DFT code", "energy_above_hull_meV_per_atom": 76, "magnetic_order": "none"}, "notes_on_the_results": {"notes": ["Within 1.5 eV of the Fermi level the density of states, per eV and atom and averaged over about 0.1 eV, is highest (1.37) at +1.45 eV. Within 1.5 eV of the Fermi level it is lowest (0.37) at the lower end of that range."]}, "run_times": {"this_property": ["Our DFT code, r²SCAN single point with density of states (4 atoms, 648 k-points, 4,335-point k-mesh for the density of states): 27 s on 16 vCPUs (AMD EPYC)."]}}